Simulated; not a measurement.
{"formula": "La2RhCu", "space_group": "Amm2", "property": "optical response and colour of a metal", "method": {"name": "r²SCAN", "program": "dft", "known_error": "In our tests on 21 metals, its reflectance near 633 nm missed the measured one by 4 percentage points in the median, but by 19 to 28 in copper, TiN and AuAl₂, and in an earlier test by 38 in VN."}, "notes": ["The spectrum is that of independent particles, without local fields or spin–orbit coupling. The free electrons' damping isn't calculated, but taken as 0.1 eV. The transitions between bands are smeared by 0.1 eV, and their lifetimes, which would smooth peaks and dips, are left out.", "A reflectance is a flat surface's at normal incidence, and the colour is that of its mirror reflection in daylight. They and ε are means over polarisations. The film is free-standing and has that mean ε, and the sunlight is AM1.5G. The sphere is far smaller than the wavelength, and a value for a range is a mean over photon energy. The dip is the lowest clear local minimum from 390 to 750 nm, and its place is only rough.", "r²SCAN puts the filled d bands of Cu too high, so any transitions from them begin too low, in a true metal by some tenths of an eV. r²SCAN misplaces the f levels of La, so the transitions from or to them are unreliable.", "The lowest plasmon is taken as the first energy at which ε₁ rises through zero with an ε₂ under 2, or under 5 if that zero is sharp. The strongest peak of energy loss can lie far higher. Over 8 eV ε₁ often grazes zero, so the plasmon can be many eV wide, and another zero could have counted. Its energy hasn't been tested against measurement."], "values": {"unscreened_plasma_energy_of_free_electrons_eV": 4.19, "least_unscreened_plasma_energy_over_polarisations_eV": 3.64, "polarisation_of_plasmon_and_onset": "along a", "lowest_plasmon_eV": 10.4, "interband_onset_eV": null, "reflectance_percent": {"450 nm": 50, "550 nm": 53, "633 nm": 57, "650 nm": 58}, "permittivity_at_633_nm": {"ε1": -3.2, "ε2": 20}, "dip_in_reflectance": {"wavelength_nm": 410, "reflectance_percent": 48}, "interband_ε2": {"0.5 eV": 68, "0.75 eV": 44, "1 eV": 23, "1.25 eV": 16, "1.5 eV": 20, "2 eV": 19, "3 eV": 14, "5 eV": 7.3}, "plasmonic_quality_−ε1/ε2_at_633_nm": 0.16, "colour_CIELAB": {"L*": 78, "a*": 2, "b*": 3, "C*": 4}, "sunlight_absorbed_by_an_opaque_piece_percent": 42, "daylight_through_a_10_nm_film_percent": 26, "width_of_hyperbolic_range_eV": 0.0, "absorption_of_a_small_sphere_in_water_um2_per_um3": {"400 to 700 nm": 16, "700 to 1350 nm": 6.1}, "mean_interband_ε2_from_800_to_2500_nm": 31}, "structure": {"cell": {"a": 4.538, "b": 4.046, "c": 10.546}, "sites": [["La", "2a", 0, 0, 0], ["La", "2b", 0.5, 0, 0.2775], ["Rh", "2a", 0, 0, 0.7297], ["Cu", "2b", 0.5, 0, 0.57]], "relaxed_in": "r²SCAN", "starting_structure": "a calculated one from the Open Quantum Materials Database"}, "ground_state": {"method": "r²SCAN", "program": "dft", "energy_above_hull_meV_per_atom": 33, "magnetic_order": "none"}, "notes_on_the_results": {"notes": ["The free electrons' plasma energy is 4.19 eV (4.6 along a, 4.2 along b and 3.6 along c). The plasmon is given for light polarised along a, where the crystal conducts best. That polarisation's ε₁ first rises through zero at 2.56 eV, but with an ε₂ of 13 that is too damped to count as a plasmon. The lowest zero that is sharp, or has little loss, is the plasmon at 10.40 eV.", "Up to 8 eV, the mean ε₂ of the transitions between bands has a local peak of 26 at 1.7 eV. For light polarised along a, the ε₂ of the transitions between bands is already over 1 at 0.3 eV, the lowest energy that is looked at, so no onset is given. A clear window, in which it stays under 1 just above the plasmon, is looked for only where the plasmon lies under 5 eV.", "At 633 nm, by axis, ε is −0.90 + 16i along a, −7.1 + 20i along b and −1.7 + 24i along c. Depending on the polarisation, it reflects 51% along a, 61% along b and 58% along c, a contrast of 10 points.", "Between 0.5 and 5 eV, a small sphere of it in water absorbs with its most prominent peak at 1.32 eV, where its cross-section for each volume is 8.0 μm² per μm³ and ε is −4.8 + 15i for the polarisation that absorbs most. By 5 eV that cross-section has risen further, to 74. The sphere's plasmon needs ε₁ near −3.5 and a small ε₂.", "From 1.26 eV to 1.84 eV, ε₁ is negative for one polarisation and positive for another, and that is the widest of several such stretches. But to count as hyperbolic it has to be larger in size than ε₂ in both, and no such range is 0.05 eV wide. Within that stretch it comes nearest at 1.34 eV, where ε is −3.9 + 15i along a, 4.5 + 18i along b and 4.1 + 16i along c.", "The remaining notes are on the crystal's structure and ground state.", "Another structure of this formula, one from Alexandria in space group P2_1/m, lies 17 meV per atom below the crystal."]}, "run_times": {"this_property": ["r²SCAN single point with independent-particle optics (4 atoms, 576 k-points, 88 bands, k·p interpolation between the k-points): 2.6 min on 4 vCPUs (Intel Xeon)."]}}